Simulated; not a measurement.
{"formula": "V2Mo2O11", "space_group": "R-3m", "property": "vacancy", "of": {"defect": "Mo vacancy", "charge": 0}, "method": {"name": "r²SCAN+rVV10 supercell, relaxed in a fixed cell", "program": "dft", "known_error": "In 25 pure metals the vacancy's energy was 0.3 eV from the measured one on average and up to 1.1 eV off, and five vacancies other than O's in compounds with a gap were 0.2 to 1.1 eV too low; no alloy or metallic compound was checked, and of magnetic compounds only two oxides, whose O vacancies were 0.3 and 0.9 eV too high."}, "notes": ["Those differ slightly, which adds to the error of any difference between the runs, and can by itself fail a check.", "Only the neutral defect was calculated, though in a crystal with a gap a charged one may cost less."], "caution": "The crystal's structure or ground state is in some doubt; see the notes after the results.", "values": {"formation_energy_with_its_atom_put_in_its_element_eV": null, "element_as": null, "change_of_net_moment_muB": null}, "structure": {"cell": {"a": 5.393, "c": 24.456}, "sites": [["V", "6c", 0, 0, 0.1304], ["Mo", "6c", 0, 0, 0.387], ["O", "6c", 0, 0, 0.317], ["O", "9d", 0.5, 0, 0.5], ["O", "18h", 0.1559, 0.8441, 0.0795]], "relaxed_in": "r²SCAN+rVV10", "starting_structure": "a calculated one from the Open Quantum Materials Database"}, "ground_state": {"method": "r²SCAN+rVV10", "program": "dft", "energy_above_hull_meV_per_atom": 117, "magnetic_order": "none"}, "notes_on_the_results": {"notes": ["Its energy isn't settled. One V lies 7.2 Å away, about as far as the supercell reaches, yet its bond to one O, which is 5.4 Å from the defect, goes from 1.79 to 2.10 Å. So the distortion may be that of the defect and its copies together, and a lone one's may differ. The crystal itself has a lower form, into which the defect lets it relax. With the atom put back, the supercell of 60 atoms relaxes to 36 meV per atom under the crystal, or 2.16 eV in all. There Mo has moved furthest, by 0.90 Å, and to within 0.1 Å the space group is P1. In a supercell of 60 atoms that repeats every 10.3 Å, the calculation gave 9.86 eV for the vacancy, against bcc Mo (space group Im-3m). That is after 0.41 eV was taken off, by an estimate, for electrons or holes that crowd the bands. The vacancy is set against the supercell relaxed without it, which lies 2.16 eV under the undistorted crystal. The cell's net moment changed by 2.00 μB. A lone vacancy's energy in this crystal may be very different, so nothing here counts as a value. A learned potential (PET-OMat) finds the crystal itself ready to distort, as DFT does, so DFT started from the undistorted crystal. There was no general search for other minima, and one may be lower. Five further starting structures for DFT had a new bond or two between the vacancy's anions, or one anion moved into the empty site. One of the first kind gave the lowest form. Its lead over the other forms may include the crystal's own gain.", "The remaining notes are on the crystal's structure and ground state.", "At its size, the gap in r²SCAN+rVV10 is typically 20 to 40% too narrow, by our tests, and can be under half the real one."]}, "run_times": {"this_property": ["The learned potential PET-OMat, relaxations of a supercell with a vacancy (59 atoms, 1 defect position): 3.5 min on 16 vCPUs (AMD EPYC).", "r²SCAN+rVV10 relaxation in a fixed cell, 9 runs (16 k-points): from 67 s (59 atoms, 21 steps) to 2.6 min (60 atoms, 21 steps) on 16 vCPUs (AMD EPYC), summing to 15 min.", "r²SCAN+rVV10 single point, 14 runs: from 32 s to 3.0 min (both of those: 59 atoms, 16 k-points, spin-polarised) on 16 vCPUs (AMD EPYC), summing to 17 min.", "r²SCAN+rVV10 single point, 2 runs (15 atoms): 8 s (256 k-points) and 12 s (64 k-points) on 4 vCPUs (Intel Xeon).", "r²SCAN+rVV10 relaxation in a fixed cell (59 atoms, 16 k-points, spin-polarised, 18 steps): 21 min on 16 vCPUs (AMD EPYC).", "r²SCAN+rVV10 single point (59 atoms, 16 k-points, spin-polarised): 3.4 min on 16 vCPUs (AMD EPYC).", "Together these used 16 vCPU-hours.", "Its runs, timed or not, include those on the perfect crystal, but not any shared ones behind its element's energy."]}}